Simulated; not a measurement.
{"formula": "SnHSe2", "space_group": "Pm", "property": "electric field gradients and quadrupole couplings", "method": {"name": "r²SCAN+rVV10", "program": "dft", "known_error": "In our tests on 74 crystals, 83 quadrupole couplings of various elements lay typically 10% from the measured ones, and within 25% four times in five, though small ones can be far off."}, "notes": ["The gradients are for atoms at rest. Vzz is the tensor's principal value of largest size. A coupling is the size of eQVzz/h, for the isotope's tabulated quadrupole moment Q (Stone, IAEA, INDC(NDS)-0833, 2021). A site's number counts its element's sites in the structure's order.", "Spin–orbit coupling is left out, which can move the gradients at and beside Sn. In our tests it moved some heavy elements' by next to nothing, and Bi's in Bi₂Se₃ by over half.", "Our tests had no ²H."], "caution": "The crystal's structure or ground state is in some doubt; see the notes after the results.", "structure": {"cell": {"a": 6.721, "b": 4.143, "c": 7.149, "beta": 91.8}, "sites": [["Sn", "1a", 0, 0, 0], ["Sn", "1b", 0.4281, 0.5, 0.8228], ["H", "2c", 0.6122, 0.2456, 0.268], ["Se", "1a", 0.2636, 0, 0.6499], ["Se", "1a", 0.7507, 0, 0.3522], ["Se", "1b", 0.3019, 0.5, 0.1495], ["Se", "1b", 0.7944, 0.5, 0.779]], "relaxed_in": "r²SCAN+rVV10", "starting_structure": "a calculated one from the Alexandria database"}, "values": {"sites": {"Sn1": {"Vzz_1e21_V_per_m2": 4.11, "asymmetry": 0.14}, "Sn2": {"Vzz_1e21_V_per_m2": -9.85, "asymmetry": 0.46}, "H": {"Vzz_1e21_V_per_m2": 1.42, "asymmetry": 0.12, "Vzz_axis": "towards a neighbouring Se", "isotope": "2H", "quadrupole_coupling_size_MHz": 0.098, "highest_NQR_line_MHz": 0.077}, "Se1": {"Vzz_1e21_V_per_m2": -27.9, "asymmetry": 0.73}, "Se2": {"Vzz_1e21_V_per_m2": -33.2, "asymmetry": 0.67}, "Se3": {"Vzz_1e21_V_per_m2": 28.2, "asymmetry": 0.45}, "Se4": {"Vzz_1e21_V_per_m2": 31.2, "asymmetry": 0.08}}}, "ground_state": {"method": "r²SCAN+rVV10", "program": "dft", "energy_above_hull_meV_per_atom": 130, "magnetic_order": "none"}, "notes_on_the_results": {"notes": ["Among the atoms of H, Vzz lies along 2 different directions.", "The remaining notes are on the crystal's structure and ground state.", "The crystal's relaxation moved far from the starting structure.", "In r²SCAN+rVV10, a gap as narrow as this crystal's is often half the real one, or less."]}, "run_times": {"this_property": ["r²SCAN+rVV10 single point with electric field gradients, 2 runs (8 atoms): 15 s (924 k-points) and 25 s (1,920 k-points) on 16 vCPUs (AMD EPYC)."]}}